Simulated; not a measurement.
{"formula": "CaSb2O6", "space_group": "P-31m", "property": "electric field gradients and quadrupole couplings", "method": {"name": "r²SCAN", "program": "dft", "known_error": "In our tests on 74 crystals, 83 quadrupole couplings of various elements lay typically 10% from the measured ones, and within 25% four times in five, though small ones can be far off."}, "notes": ["The gradients are for atoms at rest. Vzz is the tensor's principal value of largest size. A coupling is the size of eQVzz/h, for the isotope's tabulated quadrupole moment Q (Stone, IAEA, INDC(NDS)-0833, 2021).", "Spin–orbit coupling is left out, which can move the gradients at and beside Sb. In our tests it moved some heavy elements' by next to nothing, and Bi's in Bi₂Se₃ by over half.", "The remaining notes are on the crystal's structure and ground state.", "The gap in r²SCAN is typically 20 to 30% too narrow, by our tests."], "structure": {"cell": {"a": 5.257, "c": 5.031}, "sites": [["Ca", "1a", 0, 0, 0], ["Sb", "2d", "1/3", "2/3", 0.5], ["O", "6k", 0.3682, 0, 0.2832]], "relaxed_in": "r²SCAN", "starting_structure": "a measured one from the Crystallography Open Database"}, "values": {"sites": {"Ca": {"Vzz_1e21_V_per_m2": -0.78, "asymmetry": 0.0, "isotope": "43Ca", "quadrupole_coupling_size_MHz": 0.768, "highest_NQR_line_MHz": 0.165}, "Sb": {"Vzz_1e21_V_per_m2": 4.9, "asymmetry": 0.0, "Vzz_axis": "along c", "isotope": "121Sb", "quadrupole_coupling_size_MHz": 64.3, "highest_NQR_line_MHz": 19.3}, "O": {"Vzz_1e21_V_per_m2": -9.23, "asymmetry": 0.79, "isotope": "17O", "quadrupole_coupling_size_MHz": 5.71, "highest_NQR_line_MHz": 1.56}}}, "ground_state": {"method": "r²SCAN", "program": "dft", "energy_above_hull_meV_per_atom": 0, "magnetic_order": "none"}, "notes_on_the_results": {"notes": ["By Löwdin's projections, Sb's p orbital along the axis of Vzz holds 0.58 electrons, and the two across it 0.59 each on average. These counts move charge from anions to cations, so they compare only between sites with like neighbours, and to about 0.03 electron. So small an imbalance says little about the gradient."]}, "run_times": {"this_property": ["r²SCAN single point with electric field gradients (9 atoms, 392 k-points): 5 s on 4 vCPUs (AMD EPYC).", "r²SCAN single point (9 atoms, 392 k-points): 8 s on 4 vCPUs (AMD EPYC).", "Together these used 52 vCPU-seconds."]}}